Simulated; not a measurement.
{"property": "XPS core-level shifts at a defect", "host": "zinc-blende GaAs", "formula": "GaAs", "space_group": "F-43m", "defect": "N on a site of As next to Si on a site of As", "symbol": "N_As–Si_As(-1)", "charge": -1, "series": ["Core-level shifts of N in zinc-blende GaAs", "Core-level shifts of Si in zinc-blende GaAs", "Core-level shifts of the host's atoms around a guest on a site of As next to Si on a site of As in zinc-blende GaAs"], "method": "Every value is calculated by DFT, and not measured, in the plane-wave PAW program VASP 6.6.1. The cell has 216 sites, on a lattice from r²SCAN in our DFT code, with one mean-value k-point, a cutoff of 410 eV, a finer grid for the density than usual and the PAW files As_GW, Ga_GW, N and Si_GW. The Ga that gets a hole has Ga_d_GW instead, whose d shell is in the valence, both with the hole and without, but not in the relaxation or the table of atoms. The start is the lowest state of this charge in an earlier search of many sites, shapes and spins, in r²SCAN and HSE06. Its relaxation is in the meta-GGA r²SCAN, as a closed shell. That state's bonds, charges and core levels are used to choose at most three atoms, within 5.5 Å of the defect. On that structure, r²SCAN, the screened hybrid HSE06 and the GGA PBEsol give each one's binding energy as the difference of two total energies (ΔSCF), without and with a whole core hole. Its electron leaves the cell, the valence electrons relax, and the atoms and the other core electrons are held. The hole has no spin, and there is no spin–orbit coupling. Such an energy holds a constant of the PAW file, so only its shift is given, from a reference in the same supercell. Our own code aligns each cell with the perfect one by its far atoms' core levels, and takes out the potential of a charged defect's images, as Kumagai and Oba's point charges (Phys. Rev. B 89, 195205) in the crystal's calculated static permittivity. Bader charges are from critic2, with the smooth valence density summed in the whole density's basins, so they can differ from all-electron ones. The warm-ups start from neutral atoms' density, which in a charged cell draws a harmless warning from VASP's mixer (BRMIX).", "definitions": "A positive shift is to a higher binding energy. It's that between two peaks of one sample, with one Fermi level, in the limit of few defects. A defect that moves the Fermi level also moves all the peaks together, which isn't counted. A charged defect's own potential is counted, with no screening by free carriers or by a nearby defect of the other sign. The initial-state part is from the Kohn–Sham core level in the ground state, and the screening part is the rest, which is negative where the electrons screen the hole better than at the reference. The final state is the one that an SCF with a closed shell reached, and there are no satellites, widths or intensities. Few atoms lie beside a dilute defect, so a shift doesn't show that its peak could be seen. A small v is a vacancy.", "lab_check": "This method missed its lab check, whose mark was a mean miss of 25%. On 36 shifts of a host's atom with one or two known bonds changed, r²SCAN's mean miss was 0.63 eV, or 56% of the measured shifts' mean size (59% in HSE06 and 52% in PBEsol). Of the 34 that were measured at 0.3 eV or more, it gave 33 the right sign and 1 almost no shift, but it gave the smaller shift of Si–H in silicon the wrong sign. All are lines of O, C, Si, Ge or As, so no metal's line was checked, and none was measured at a lone defect in a bulk crystal. They are of the same bond at a surface, at an interface or in a film, where its strain, screening and charge differ. Our shift was too large in 13 of the 14 where our defect was charged (mostly O–H), and too small in 15 of the 22 where it was neutral. On 6 shifts between two forms of a guest, mostly in heavily doped or implanted samples, r²SCAN's mean miss was 2.55 eV (89%), with every sign right. Most of that miss is from two shifts in SiO₂ between forms of opposite charge, which it made about 2.5 times too large.", "known_error": "In our tests in r²SCAN, a cell about twice as large moved 35 shifts at 16 charged defects by a mean 0.02 eV (1.5% of their mean size) and at most 0.08, and 12 shifts at 6 neutral ones by a mean 0.04 eV (6%) and at most 0.15, at a deep defect in silicon. A cutoff of 600 eV with harder PAW files for the light elements moved 20 shifts by a mean 0.01 eV (0.7%). Like atoms' core levels in the perfect cells differ by up to 0.04 eV, and mostly by under 0.01, so a shift of under 0.1 eV means little. Searching 61 defects again, with three times the random moves, found a lower state at 7 of their 183 stable charges (4%).", "notes": ["With one k-point, atoms that should be alike beside a deep defect in silicon can differ in their places and shifts, and the most shifted of them is the one given. This host's narrow gap probably gives it the same error.", "In our tests on a few gas molecules, the frozen core of this PAW file for Si made Si 2p shifts about 10% larger than all-electron ΔSCF's in PySCF with bonds to F or Cl, and about 20% with bonds to O."], "lines": [{"line": "N 1s", "atom": "N1", "which": "the defect's own N", "neighbours_in_r²SCAN": "4 Ga at 2.05 to 2.10 Å", "Bader_charge_in_r²SCAN_e": -1.35, "against": "the line of N_As(0) in the same crystal", "note": "With the hole the far atoms feel only part of the charge that they do of a hole in the perfect crystal (56% in PBEsol). So some charge may have fallen towards that hole, or another final state may lie close by, and this shift is less sure.", "shift_eV": {"r²SCAN": -0.28, "HSE06": -0.28, "PBEsol": -0.26}, "agreement_between_methods": "The three methods agree on the sign. They span 0.02 eV, or 7% of their mean size.", "parts_in_r²SCAN_eV": {"initial_state": -0.28, "screening": 0.0}, "alignment_and_images_included_in_r²SCAN_eV": -0.16, "reference_sites_in_r²SCAN": [{"neighbours": "4 Ga at 2.07 Å", "Bader_charge_e": -1.34}]}, {"line": "Si 2p", "atom": "Si2", "which": "the defect's own Si", "neighbours_in_r²SCAN": "4 Ga at 2.37 to 2.42 Å", "Bader_charge_in_r²SCAN_e": -0.11, "against": "the line of Si_Ga(+1) in the same crystal", "note": "With the hole in the reference the far atoms feel only part of the charge that they do of a hole in the perfect crystal (73% in PBEsol). So some charge may have fallen towards that hole, or another final state may lie close by, and this shift is less sure.", "shift_eV": {"r²SCAN": -2.94, "HSE06": -2.98, "PBEsol": -2.63}, "agreement_between_methods": "The three methods agree on the sign. They span 0.35 eV, or 12% of their mean size.", "parts_in_r²SCAN_eV": {"initial_state": -2.85, "screening": -0.09}, "alignment_and_images_included_in_r²SCAN_eV": -0.37, "reference_sites_in_r²SCAN": [{"neighbours": "4 As at 2.39 Å"}]}, {"line": "Ga 2p", "atom": "Ga6", "which": "the Ga whose bonds the defect changes most, or one of several such, which is on or near a site of its own, 2.1 Å from the nearest part of the defect", "neighbours_in_r²SCAN": "1 N at 2.10 Å, 1 Si at 2.42 Å and 2 As at 2.54 Å", "Bader_charge_in_r²SCAN_e": 0.68, "against": "the line of Ga in the perfect crystal", "shift_eV": {"r²SCAN": -0.29, "HSE06": -0.28, "PBEsol": -0.28}, "agreement_between_methods": "The three methods agree on the sign. They span 0.01 eV, or 4% of their mean size.", "parts_in_r²SCAN_eV": {"initial_state": -0.38, "screening": 0.09}, "alignment_and_images_included_in_r²SCAN_eV": -0.2, "reference_sites_in_r²SCAN": [{"neighbours": "4 As at 2.45 Å", "Bader_charge_e": 0.67}]}], "structure_in_r²SCAN": {"shape": "One N lies on a 4-fold site of As, with 4 Ga at 2.05 to 2.10 Å. One Si lies on a 4-fold site of As, with 4 Ga at 2.37 to 2.42 Å. Those two atoms are 3.90 Å apart.", "largest_force_eV_per_Å": 0.02, "triplet_above_the_closed_shell_at_this_structure_and_k_point_eV": 1.4, "references": {"N_As(0)": "One N lies on a 4-fold site of As, with 4 Ga at 2.07 Å.", "Si_Ga(+1)": "One Si lies on a 4-fold site of Ga, with 4 As at 2.39 Å."}, "primitive_cell_Å": ["2.8340 -2.8341 0.0000", "-2.8340 0.0000 -2.8340", "2.8340 2.8341 0.0000"], "supercell_matrix": [[3, 6, 3], [3, 0, 3], [3, 0, -3]], "nearest_image_Å": 17}, "run_times": ["r²SCAN relaxation in VASP, with core levels and a triplet's single point, 3 runs (216 atoms): 1,169 to 2,160 s each on 16 vCPUs (AMD EPYC).", "r²SCAN relaxation of the perfect cell in VASP, with core levels (216 atoms): 655 s on 16 vCPUs (AMD EPYC).", "r²SCAN single point in VASP, and its Bader charges in critic2, 4 runs (216 atoms): 976 to 1,289 s each on 16 vCPUs (AMD EPYC, Intel Xeon).", "r²SCAN single points without a core hole and with each, in VASP, from a semilocal warm-up, 6 runs (216 atoms): 717 to 1,922 s each on 16 vCPUs (AMD EPYC, Intel Xeon).", "HSE06 single point without a core hole, in VASP, from a semilocal warm-up, 6 runs (216 atoms): 1,531 to 3,233 s each on 16 vCPUs (AMD EPYC, Intel Xeon).", "HSE06 single point with a core hole, in VASP, from a semilocal warm-up, 7 runs (216 atoms): 1,613 to 3,195 s each on 16 vCPUs (AMD EPYC, Intel Xeon).", "PBEsol single points without a core hole and with each, in VASP, from a semilocal warm-up, 6 runs (216 atoms): 416 to 857 s each on 16 vCPUs (AMD EPYC, Intel Xeon).", "PBEsol single point without a core hole, in VASP, from a semilocal warm-up (216 atoms): 140 s on 16 vCPUs (Intel Xeon)."]}